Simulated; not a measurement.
{"formula": "IrSi", "space_group": "Pnma", "property": "relaxed structure and ground state", "method": {"name": "OFR2", "program": "VASP 6.6.1", "in_general": "The crystal is relaxed with density functional theory in VASP, a plane-wave PAW code, using OFR2, a meta-GGA functional that takes the density's Laplacian in place of the orbitals' kinetic energy, with spin. DFT starts from a learned potential's guess (PET-MAD or PET-OMat) where that lies near the starting structure, and from the starting structure too where the guess goes far. A few collinear magnetic orders are tried wherever a moment survives, and the relaxation keeps the starting symmetry unless such an order lowers it. All this is at 0 K, for perfectly ordered crystals, without zero-point energy, spin–orbit coupling, a Hubbard U or long-range dispersion forces. VASP gives the energies, forces and stresses, and our own optimiser moves the atoms and the cell, with the stress corrected for the finite cutoff. In our tests 14 of 17 magnets with up to four atoms gave a result, for 4 to 38 core-hours each, and most larger ones hadn't after three hours on 16 CPUs. Its stress missed its energy's slope by enough to move the volumes of elemental H, Mn and Fe by 4 to 5%, and its forces on Zr were noisy by up to 0.08 eV/Å. Two elements that it doesn't take here converged in it to energies that seem too low by over 0.1 eV per atom, and a compound could do the same.", "caveats": ["In our tests this functional took one or more elements, which it isn't run on, to energies that seem too low by over 0.1 eV per atom. A compound could do the same."]}, "values": {"volume_Å3_per_atom": 14.1, "density_g_per_cm3": 12.97, "formation_energy_eV_per_atom": -0.67, "band_gap_eV": 0.0, "magnetic_order": "none"}, "structure": {"cell": {"a": 5.51, "b": 3.299, "c": 6.207}, "sites": [["Ir", "4c", 0.0032, 0.25, 0.2048], ["Si", "4c", 0.1819, 0.25, 0.5663]], "relaxed_in": "OFR2", "starting_structure": "a measured one from the Crystallography Open Database", "before_relaxation": {"space_group": "Pnma", "cell": {"a": 5.558, "b": 3.211, "c": 6.273}, "sites": [["Ir", "4c", 0.005, 0.25, 0.2], ["Si", "4c", 0.19, 0.25, 0.57]]}}, "measured": ["Measured at an unlisted temperature: a = 5.558 Å, b = 3.211 Å and c = 6.273 Å (Korst et al., Journal of Physical Chemistry 61, 1541, 1957; COD 1527672). The relaxed volume is 0.8% larger. In the measured cell, the relaxed fractional coordinates put every atom within 0.06 Å of its measured place."], "notes_on_the_results": {"notes": ["Relaxed IrSi: space group Pnma, 8 atoms in the primitive cell, 14.10 Å³ per atom, 12.97 g/cm³", "Neighbours: Ir has 6 Si at 2.40 to 2.54 Å and 4 Ir (2 at 2.81 and 2 at 3.03 Å). Si has 6 Ir at 2.40 to 2.54 Å and 2 Si at 2.72 Å.", "Formation energy: −0.670 eV per atom, from fcc Ir (space group Fm-3m) and Si (space group Fd-3m).", "Magnetism: no moments. No lower state came from starting with parallel spins.", "Band gap (OFR2): none, so it is a metal. The density of states at the Fermi level, averaged over about 0.1 eV, is 0.44 per eV per atom."]}, "run_times": {"this_calculation": ["VASP, OFR2 single point, 3 runs (8 atoms, light settings): from 92 s (54 k-points, spin-polarised) to 2.7 min (224 k-points, spin-polarised) on 4 vCPUs (AMD EPYC), summing to 5.8 min.", "VASP, OFR2 single point (8 atoms, 420 k-points): 72 s on 16 vCPUs (AMD EPYC).", "The learned potential PET-OMat, finite-difference Hessian to precondition DFT's relaxation, 2 runs (8 atoms): 11 to 14 s each on 4 vCPUs.", "VASP, OFR2 relaxation, 2 runs (8 atoms): 3.1 min (420 k-points, 3 steps) and 3.4 min (168 k-points, 6 steps) on 16 vCPUs (AMD EPYC).", "VASP, OFR2 single point with band energies (8 atoms, 400 k-points, bands at 198 k-points): 2.2 min on 16 vCPUs (AMD EPYC).", "Together these used 3.0 vCPU-hours."]}}